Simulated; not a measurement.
{"formula": "Ni", "space_group": "Fm-3m", "property": "the elastic constants, and the bulk, shear and Young's moduli", "method": {"name": "small strains, starting from the crystal as relaxed in revPBE", "program": "our DFT code", "run_in": "revPBE", "as_run": ["Our DFT code strained the relaxed crystal, in revPBE."], "in_general": "The cell is strained slightly along each independent direction, its atoms are relaxed, and the elastic constants are read from the stresses, in the ground state's own method and magnetic order. The moduli are Hill's means for a dense polycrystal at 0 K. They say how a perfect crystal gives at first, and nothing of when it yields or breaks. Our DFT code, VASP or ABINIT gives the forces and stresses, and our own scripts fit the constants to them. Outside our DFT code they also relax the atoms, and they correct VASP's stress for its cutoff."}, "notes": ["Our DFT code strained the relaxed crystal, in revPBE."], "values": {"bulk_modulus_in_GPa": 185, "shear_modulus_in_GPa": 92, "Young's_modulus_in_GPa": 236}, "structure": {"cell": {"a": 3.543}, "sites": [["Ni", "4a", 0, 0, 0]], "relaxed_in": "revPBE", "starting_structure": "a measured one from the Crystallography Open Database"}, "notes_on_the_results": {"notes": ["Elastic constants in GPa (atoms relaxed under strains of about 2%): C₁₁ = 261, C₁₂ = 146, C₄₄ = 125.", "A polycrystal, by Hill's mean: bulk modulus 185 GPa, shear modulus 91.5 GPa, Young's modulus 236 GPa, Poisson's ratio 0.29."]}, "run_times": {"this_calculation": ["Our DFT code, revPBE relaxation in a fixed cell for the elastic constants, 2 runs (1 atom, 32×32×32 k-mesh, spin-polarised, 1 step): 18 to 31 s each on 16 vCPUs.", "Our DFT code, revPBE relaxation in a fixed cell for the elastic constants (1 atom, 32×32×32 k-mesh, spin-polarised, 1 step): 6 s on 4 vCPUs (AMD EPYC).", "Together these used 13 vCPU-minutes."]}}